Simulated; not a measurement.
{"formula": "FeCo4Al5", "space_group": "P4/mmm", "property": "electric field gradients and quadrupole couplings", "method": {"name": "r²SCAN", "program": "dft", "known_error": "In our tests on 74 crystals, none a known magnet or with a U, 83 quadrupole couplings lay typically 10% from the measured ones, but small ones can be far off, and in four salts with nearly degenerate d orbitals Fe's Mössbauer splittings were mostly 1.6 to 3 times too large."}, "notes": ["The gradients are for atoms at rest. Vzz is the tensor's principal value of largest size. A coupling is the size of eQVzz/h, for the isotope's tabulated quadrupole moment Q (Stone, IAEA, INDC(NDS)-0833, 2021). A site's number counts its element's sites in the structure's order.", "The gradients are those of the magnetic state, whose order, uneven filling of the orbitals or slight distortion can give a site a gradient or an asymmetry that the structure's symmetry forbids. Where it makes a site's atoms differ, the largest is given. An NQR line leaves out the hyperfine field of that order, which would split it.", "The remaining notes are on the crystal's structure and ground state.", "r²SCAN puts the magnetic metals Cr, Fe and Co too low in energy beside many of their compounds, so one that has been made can seem unstable, most of all where that element is among its competing phases.", "r²SCAN can give a metal moments that are too large, or that the real one lacks, and can choose the wrong order."], "caution": "Some of these results are doubtful; see the notes after them.", "structure": {"cell": {"a": 2.799, "c": 14.821}, "sites": [["Fe", "1a", 0, 0, 0], ["Co", "2g", 0, 0, 0.2074], ["Co", "2g", 0, 0, 0.4026], ["Al", "1d", 0.5, 0.5, 0.5], ["Al", "2h", 0.5, 0.5, 0.1091], ["Al", "2h", 0.5, 0.5, 0.3045]], "relaxed_in": "r²SCAN", "starting_structure": "a calculated one from the Open Quantum Materials Database"}, "values": {"sites": {"Fe": {"Vzz_1e21_V_per_m2": -4.23, "asymmetry": 0.0}, "Co1": {"Vzz_1e21_V_per_m2": 1.88, "asymmetry": 0.0, "isotope": "59Co", "quadrupole_coupling_size_MHz": 19.1, "highest_NQR_line_MHz": 4.09}, "Co2": {"Vzz_1e21_V_per_m2": 1.41, "asymmetry": 0.0, "isotope": "59Co", "quadrupole_coupling_size_MHz": 14.3, "highest_NQR_line_MHz": 3.06}, "Al1": {"Vzz_1e21_V_per_m2": -0.09, "asymmetry": 0.0, "Vzz_axis": "along c", "isotope": "27Al", "quadrupole_coupling_size_MHz": 0.336, "highest_NQR_line_MHz": 0.101}, "Al2": {"Vzz_1e21_V_per_m2": -0.52, "asymmetry": 0.0, "Vzz_axis": "along c", "isotope": "27Al", "quadrupole_coupling_size_MHz": 1.86, "highest_NQR_line_MHz": 0.557}, "Al3": {"Vzz_1e21_V_per_m2": -0.11, "asymmetry": 0.0, "Vzz_axis": "along c", "isotope": "27Al", "quadrupole_coupling_size_MHz": 0.39, "highest_NQR_line_MHz": 0.117}}}, "ground_state": {"method": "r²SCAN", "program": "dft", "energy_above_hull_meV_per_atom": 7, "magnetic_order": "antiferromagnetic"}, "notes_on_the_results": {"notes": ["At Al1, a coarser mesh of k-points changes the gradient by 7%.", "By Löwdin's projections, Al1's p orbital along the axis of Vzz holds 0.82 electrons, and the two across it 0.80 each on average; Al2's p orbital along the axis of Vzz holds 0.86 electrons, and the two across it 0.79 each on average; Al3's p orbital along the axis of Vzz holds 0.82 electrons, and the two across it 0.80 each on average. These counts move charge from anions to cations, so they compare only between sites with like neighbours, and to about 0.03 electron. In our tests an imbalance of under 0.2 electron followed the gradient poorly.", "At Fe, Co1 and Co2, a coarser mesh of k-points may change the gradient by up to a quarter, or by 0.04 × 10²¹ V/m² where it is small."]}, "run_times": {"this_property": ["r²SCAN single point with electric field gradients, 2 runs (20 atoms, spin-polarised): 24 s (392 k-points) and 28 s (768 k-points) on 16 vCPUs (AMD EPYC).", "r²SCAN single point (20 atoms, 392 k-points, spin-polarised): 33 s on 16 vCPUs (AMD EPYC).", "Together these used 23 vCPU-minutes."]}}